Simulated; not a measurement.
{"material": "P6₃/mmc Ti₂GaN(0001) on P4₂/mnm MoO₂(100)", "family": "joints between two conductors", "design": {"substrate": "MoO2 P4_2/mnm", "film": "Ti2GaN", "fit": 1}, "method": "One abrupt interface between two stoichiometric slabs in vacuum, at 0 K, with the film strained to the substrate. Indices are on the axes of each space group's standard setting. Each crystal was relaxed beforehand in r²SCAN+rVV10 in VASP. The learned potential PET-MAD ranked its faces and endings, and with D3 chose the arrangement, and but for magnetic metals and some other magnets set the film's thinning and inner displacements and each slab's far face, which DFT holds as they are. r²SCAN+rVV10 in our DFT code (PAW, 480 eV, dipole correction) relaxed up to 6 Å on each side of the interface, and the same atoms of each slab alone, for up to three pairs of endings. The values are those of the pair with the highest work of separation less the cost of its two cuts, which is the potential's less what the bare slabs gain in DFT.", "check_against_measurements": {"summary": "The works were compared with published values for 30 pairs. The 6 pairs of solid elements, whose values rest on estimated surface energies, were 0.27 J/m² off (root mean square), but the 24 of a metal on a carbide, nitride or boride, mostly measured as liquid drops and then raised by 28% (the median by which the solid metals' calculated surface energies exceed their liquids' measured surface tensions), were 1.3 J/m² too high on average, and their differences hardly beat predicting none (1.15 against 1.26 J/m²). The work functions of 41 faces, nearly all of elements, were 0.31 eV off, and 0.11 eV too low on average. Works between other compounds, and the distance, are unchecked. About a fifth of the library was added after this comparison: most of its magnets, ordered alloys and semimetals, every crystal of over 24 atoms, and those with Pr, Nd or a noble gas.", "properties": {"work of separation": {"bar": "missed, with an error in a change of 1.18 J/m², against a bar of 0.45 and 1.44 for predicting no change", "least_change_taken_as_resolved": "1.45 J/m²"}, "contact potential": {"bar": "missed, with an error in a change of 0.41 eV, against a bar of 0.30 and 0.82 for predicting no change", "least_change_taken_as_resolved": "0.45 eV"}}}, "warnings": ["MoO₂ is taken to have no magnetic order, and so has no spin here, whether or not r²SCAN would give it a moment.", "Nothing tests how far the two crystals would react in time, or whether this interface could be grown. Other faces, endings or oxygen contents can give very different values."], "caution": "Some of these results are doubtful; see the notes after them.", "substrate": {"formula": "MoO2", "space_group": "P4_2/mnm", "lattice_lengths_A": [4.912, 4.912, 2.706], "face": "(100)", "cells_in_the_ending": 1, "outer_planes_before_relaxing": "O, Mo at 1.1 Å, O at 2.1 Å, O at 2.5 Å", "on_the_relaxed_bare_face": "each element's outermost atom lies at a depth of 0.0 Å for O and 1.3 Å for Mo", "bare_work_function_eV": 6.28}, "film": {"formula": "Ti2GaN", "space_group": "P6_3/mmc", "lattice_lengths_A": [2.993, 2.993, 13.243], "face": "(0001)", "cells_in_the_ending": 1, "outer_planes_before_relaxing": "Ti, N at 1.2 Å, Ti at 2.3 Å", "on_the_relaxed_bare_face": "each element's outermost atom lies at a depth of 0.0 Å for Ti, 1.1 Å for N and 4.4 Å for Ga", "note": "The lattice lengths are the unstrained crystal's, and the bare levels the strained film's.", "bare_work_function_eV": 4.89}, "fit": "10 cells of Ti₂GaN(0001) on 6 of MoO₂(100), with [1-100] along [001], in 79.7 Å² and 170 atoms; the film is strained by +4.4% and −1.5% in the plane and −0.8% along its normal", "values": {"work_of_separation_J_per_m2": 4.83, "shortest_distance_across_A": 1.94, "contact_potential_eV": -1.39}, "standard_errors": {}, "definitions": {"work_of_separation_J_per_m2": "The energy to part the interface into two relaxed slabs, with the film still strained.", "shortest_distance_across_A": "The shortest distance between an atom of the substrate and one of the film.", "contact_potential_eV": "The film's work function less the substrate's, on the bare faces that join."}, "search": ["the learned potential PET-MAD, with D3's dispersion, relaxed 32 placings of 2 pairs of endings, and has a work of separation of 5.18 J/m² for this one", "MoO₂ ends, before relaxing and in one cell of its face, in O, Mo at 1.1 Å, O at 2.1 Å, O at 2.5 Å", "Ti₂GaN ends, before relaxing and in one cell of its face, in Ti, N at 1.2 Å, Ti at 2.3 Å"], "other_endings": [], "bonding": "shortest distance across 1.94 Å (Ti–O, the film's atom first); contacts within 1.17 times their covalent radii and 0.7 Å of both atoms' shortest: Ti–O 22.6 per nm² at 1.94–2.16 Å, Ti–Mo 3.8 per nm² at 2.63–2.69 Å", "structure": {"cell_A": [[5.411, 0.0, 0.0], [0.0, 14.736, 0.0], [0.0, 0.0, 38.4]], "symbols": "O Mo O O Mo O O Mo O O Mo O O Mo O O Mo O O Mo O O Mo O O Mo O O Mo O O Mo O O Mo O O Mo O O Mo O O Mo O O Mo O O Mo O O Mo O O Mo O O Mo O O Mo O O Mo O O Mo O O Mo O O Mo O O Mo O O Mo O O Mo O O Mo O O Mo O Ga Ti N Ti Ga Ti N Ti Ga Ti N Ti Ga Ti N Ti Ga Ti N Ti Ga Ti N Ti Ga Ti N Ti Ga Ti N Ti Ga Ti N Ti Ga Ti N Ti Ga Ti N Ti Ga Ti N Ti Ga Ti N Ti Ga Ti N Ti Ga Ti N Ti Ga Ti N Ti Ga Ti N Ti Ga Ti N Ti Ga Ti N Ti Ga Ti N Ti", "substrate_atoms": 90, "positions_from_the_learned_potential_A": [[1.35, 0.17, 7.03], [5.41, 0.02, 8.37], [1.35, 3.78, 9.24], [0.0, 1.4, 9.61], [1.35, 2.44, 10.78], [5.41, 3.53, 11.79], [1.35, 1.07, 12.11], [0.0, 0.0, 13.2], [1.36, 3.84, 14.25], [5.4, 1.37, 14.5], [1.21, 2.45, 15.58], [0.01, 3.56, 16.66], [1.26, 1.08, 17.03], [5.39, 14.64, 17.88], [2.43, 1.8, 19.34], [1.35, 5.08, 7.03], [5.41, 4.93, 8.37], [1.35, 8.69, 9.24], [0.0, 6.31, 9.61], [1.35, 7.35, 10.78], [5.41, 8.44, 11.79], [1.35, 5.98, 12.11], [0.0, 4.91, 13.2], [1.33, 8.77, 14.28], [0.0, 6.27, 14.58], [1.22, 7.41, 15.66], [0.01, 8.46, 16.9], [1.37, 5.99, 17.1], [0.02, 4.85, 18.13], [2.4, 7.8, 19.32], [1.35, 10.0, 7.03], [5.41, 9.84, 8.37], [1.35, 13.6, 9.24], [0.0, 11.22, 9.61], [1.35, 12.27, 10.78], [5.41, 13.36, 11.79], [1.35, 10.89, 12.11], [0.0, 9.82, 13.2], [1.37, 13.67, 14.28], [0.0, 11.24, 14.66], [1.49, 12.26, 15.66], [5.41, 13.17, 16.76], [1.44, 10.9, 17.13], [5.38, 10.03, 18.23], [2.4, 13.34, 19.39], [4.05, 0.17, 7.03], [2.7, 0.02, 8.37], [4.06, 3.78, 9.24], [2.71, 1.4, 9.61], [4.06, 2.44, 10.78], [2.7, 3.53, 11.79], [4.06, 1.07, 12.11], [2.71, 0.0, 13.2], [4.06, 3.85, 14.25], [2.71, 1.42, 14.62], [4.19, 2.46, 15.58], [2.69, 3.32, 16.74], [4.14, 1.11, 17.05], [2.69, 0.13, 18.12], [5.11, 3.19, 19.32], [4.05, 5.08, 7.03], [2.7, 4.93, 8.37], [4.06, 8.69, 9.24], [2.71, 6.31, 9.61], [4.06, 7.35, 10.78], [2.7, 8.44, 11.79], [4.06, 5.98, 12.11], [2.71, 4.91, 13.2], [4.09, 8.76, 14.28], [2.71, 6.37, 14.64], [4.2, 7.4, 15.66], [2.72, 8.34, 16.67], [4.04, 5.96, 17.1], [2.68, 4.79, 17.84], [5.16, 6.39, 19.42], [4.05, 10.0, 7.03], [2.7, 9.84, 8.37], [4.06, 13.6, 9.24], [2.71, 11.22, 9.61], [4.06, 12.27, 10.78], [2.7, 13.36, 11.79], [4.06, 10.89, 12.11], [2.71, 9.82, 13.2], [4.04, 13.67, 14.28], [2.7, 11.18, 14.55], [3.92, 12.25, 15.66], [2.71, 13.41, 16.72], [3.94, 10.85, 17.09], [2.67, 9.63, 18.07], [5.12, 11.92, 19.33], [2.42, 13.53, 31.37], [1.49, 0.28, 29.23], [0.58, 13.54, 28.09], [2.38, 13.54, 26.95], [1.46, 0.28, 24.83], [2.39, 13.53, 22.7], [0.58, 13.5, 21.57], [1.51, 0.24, 20.4], [2.42, 1.74, 31.37], [1.49, 3.22, 29.23], [0.58, 1.75, 28.09], [2.38, 1.75, 26.95], [1.46, 3.23, 24.83], [2.39, 1.76, 22.67], [0.6, 1.75, 21.54], [1.47, 3.24, 20.3], [5.12, 0.27, 31.37], [4.19, 1.75, 29.23], [3.28, 0.28, 28.09], [5.08, 0.28, 26.95], [4.17, 1.75, 24.83], [5.09, 0.27, 22.65], [3.3, 0.25, 21.56], [4.17, 1.73, 20.32], [2.42, 4.69, 31.37], [1.49, 6.17, 29.23], [0.58, 4.7, 28.09], [2.38, 4.7, 26.95], [1.46, 6.17, 24.83], [2.39, 4.7, 22.65], [0.6, 4.72, 21.57], [1.49, 6.22, 20.36], [5.12, 3.22, 31.37], [4.19, 4.7, 29.23], [3.28, 3.22, 28.09], [5.08, 3.22, 26.95], [4.17, 4.7, 24.83], [5.1, 3.22, 22.67], [3.31, 3.22, 21.54], [4.24, 4.75, 20.42], [2.42, 7.64, 31.37], [1.49, 9.12, 29.23], [0.58, 7.64, 28.09], [2.38, 7.65, 26.95], [1.46, 9.12, 24.83], [2.39, 7.63, 22.73], [0.58, 7.66, 21.62], [1.46, 9.11, 20.51], [5.12, 6.17, 31.37], [4.19, 7.64, 29.23], [3.28, 6.17, 28.09], [5.08, 6.17, 26.95], [4.17, 7.65, 24.83], [5.09, 6.18, 22.7], [3.29, 6.22, 21.56], [4.12, 7.75, 20.33], [2.42, 10.59, 31.37], [1.49, 12.06, 29.23], [0.58, 10.59, 28.09], [2.38, 10.59, 26.95], [1.46, 12.07, 24.83], [2.37, 10.6, 22.74], [0.56, 10.58, 21.67], [1.42, 11.97, 20.38], [5.12, 9.11, 31.37], [4.19, 10.59, 29.23], [3.28, 9.12, 28.09], [5.08, 9.12, 26.95], [4.17, 10.59, 24.83], [5.08, 9.1, 22.74], [3.27, 9.12, 21.65], [4.19, 10.6, 20.53], [5.12, 12.06, 31.37], [4.19, 13.54, 29.23], [3.28, 12.07, 28.09], [5.08, 12.07, 26.95], [4.17, 13.54, 24.83], [5.09, 12.08, 22.74], [3.28, 12.06, 21.62], [4.18, 13.49, 20.34]], "relaxed_positions_A": [[1.35, 0.17, 7.03], [5.41, 0.02, 8.37], [1.35, 3.78, 9.24], [0.0, 1.4, 9.61], [1.35, 2.44, 10.78], [5.41, 3.53, 11.79], [1.35, 1.07, 12.11], [0.0, 0.0, 13.2], [1.35, 3.85, 14.25], [5.4, 1.37, 14.5], [1.22, 2.45, 15.59], [0.04, 3.57, 16.69], [1.27, 1.04, 17.0], [5.39, 14.61, 17.9], [2.41, 1.8, 19.33], [1.35, 5.08, 7.03], [5.41, 4.93, 8.37], [1.35, 8.69, 9.24], [0.0, 6.31, 9.61], [1.35, 7.35, 10.78], [5.41, 8.44, 11.79], [1.35, 5.98, 12.11], [0.0, 4.91, 13.2], [1.33, 8.78, 14.27], [0.02, 6.28, 14.55], [1.23, 7.41, 15.66], [0.0, 8.48, 16.88], [1.36, 5.99, 17.04], [0.07, 4.88, 18.12], [2.4, 7.77, 19.32], [1.35, 10.0, 7.03], [5.41, 9.84, 8.37], [1.35, 13.6, 9.24], [0.0, 11.22, 9.61], [1.35, 12.27, 10.78], [5.41, 13.36, 11.79], [1.35, 10.89, 12.11], [0.0, 9.82, 13.2], [1.37, 13.67, 14.27], [-0.01, 11.25, 14.65], [1.5, 12.27, 15.66], [5.4, 13.16, 16.75], [1.43, 10.88, 17.12], [5.32, 10.07, 18.22], [2.35, 13.38, 19.39], [4.05, 0.17, 7.03], [2.7, 0.02, 8.37], [4.06, 3.78, 9.24], [2.71, 1.4, 9.61], [4.06, 2.44, 10.78], [2.7, 3.53, 11.79], [4.06, 1.07, 12.11], [2.71, 0.0, 13.2], [4.07, 3.86, 14.26], [2.71, 1.44, 14.62], [4.2, 2.47, 15.62], [2.68, 3.33, 16.76], [4.15, 1.09, 17.03], [2.69, 0.16, 18.11], [5.04, 3.22, 19.32], [4.05, 5.08, 7.03], [2.7, 4.93, 8.37], [4.06, 8.69, 9.24], [2.71, 6.31, 9.61], [4.06, 7.35, 10.78], [2.7, 8.44, 11.79], [4.06, 5.98, 12.11], [2.71, 4.91, 13.2], [4.09, 8.77, 14.28], [2.72, 6.37, 14.64], [4.22, 7.38, 15.68], [2.74, 8.31, 16.68], [4.08, 5.9, 17.02], [2.66, 4.81, 17.91], [5.13, 6.37, 19.41], [4.05, 10.0, 7.03], [2.7, 9.84, 8.37], [4.06, 13.6, 9.24], [2.71, 11.22, 9.61], [4.06, 12.27, 10.78], [2.7, 13.36, 11.79], [4.06, 10.89, 12.11], [2.71, 9.82, 13.2], [4.04, 13.67, 14.26], [2.69, 11.18, 14.53], [3.89, 12.26, 15.65], [2.72, 13.44, 16.73], [3.9, 10.84, 17.04], [2.65, 9.62, 18.05], [5.12, 11.95, 19.32], [2.39, 13.54, 31.42], [1.46, 0.28, 29.28], [0.55, 13.54, 28.14], [2.35, 13.55, 27.0], [1.44, 0.29, 24.88], [2.38, 13.54, 22.74], [0.55, 13.52, 21.61], [1.46, 0.25, 20.46], [2.39, 1.75, 31.42], [1.46, 3.23, 29.28], [0.55, 1.76, 28.14], [2.35, 1.76, 27.0], [1.44, 3.23, 24.88], [2.37, 1.76, 22.72], [0.56, 1.77, 21.58], [1.44, 3.21, 20.31], [5.1, 0.28, 31.42], [4.17, 1.76, 29.28], [3.26, 0.28, 28.14], [5.06, 0.28, 27.0], [4.14, 1.76, 24.88], [5.07, 0.28, 22.69], [3.26, 0.27, 21.59], [4.14, 1.8, 20.4], [2.39, 4.7, 31.42], [1.46, 6.18, 29.28], [0.55, 4.7, 28.14], [2.35, 4.7, 27.0], [1.44, 6.18, 24.88], [2.37, 4.7, 22.7], [0.57, 4.72, 21.59], [1.45, 6.25, 20.42], [5.1, 3.22, 31.42], [4.17, 4.7, 29.28], [3.26, 3.23, 28.14], [5.06, 3.23, 27.0], [4.14, 4.71, 24.88], [5.09, 3.23, 22.73], [3.27, 3.23, 21.59], [4.17, 4.75, 20.47], [2.39, 7.64, 31.42], [1.46, 9.12, 29.28], [0.55, 7.65, 28.14], [2.35, 7.65, 27.0], [1.44, 9.13, 24.88], [2.38, 7.65, 22.77], [0.58, 7.66, 21.64], [1.45, 9.13, 20.51], [5.1, 6.17, 31.42], [4.17, 7.65, 29.28], [3.26, 6.18, 28.14], [5.06, 6.18, 27.0], [4.14, 7.65, 24.88], [5.09, 6.19, 22.74], [3.27, 6.22, 21.61], [4.1, 7.7, 20.37], [2.39, 10.59, 31.42], [1.46, 12.07, 29.28], [0.55, 10.6, 28.14], [2.35, 10.6, 27.0], [1.44, 12.07, 24.88], [2.36, 10.61, 22.77], [0.53, 10.6, 21.68], [1.39, 12.04, 20.44], [5.1, 9.12, 31.42], [4.17, 10.6, 29.28], [3.26, 9.12, 28.14], [5.06, 9.12, 27.0], [4.14, 10.6, 24.88], [5.08, 9.11, 22.77], [3.25, 9.12, 21.67], [4.17, 10.59, 20.52], [5.1, 12.07, 31.42], [4.17, 13.54, 29.28], [3.26, 12.07, 28.14], [5.06, 12.07, 27.0], [4.14, 13.55, 24.88], [5.07, 12.08, 22.78], [3.27, 12.07, 21.63], [4.15, 13.49, 20.36]], "largest_force_eV_per_A": 0.072}, "notes_on_the_results": {"warnings": ["The joined cell has rearranged, moving an atom of O in MoO₂ by 2.6 Å, and another search could end elsewhere.", "The crystals have begun to react or mix, and the values include that. These atoms have lost at least half of their shortest bonds to their own crystal, and are bonded to the other: 6 O of MoO₂ (from Mo to Ti)."]}, "run_times": ["structure search with the learned potential PET-MAD and D3 (170 atoms): 558 s on 16 vCPUs (AMD EPYC).", "r²SCAN+rVV10 relaxation of a slab in our DFT code, 3 runs (80 to 170 atoms): 110 to 701 s each on 16 vCPUs (AMD EPYC, Intel Xeon).", "r²SCAN+rVV10 single point of a slab in our DFT code, 3 runs (80 to 170 atoms): 50 to 338 s each on 16 vCPUs (AMD EPYC, Intel Xeon)."]}